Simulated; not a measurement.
{"formula": "PbV2(P2O7)2", "space_group": "P-1", "property": "effective masses", "method": {"name": "r²SCAN+U without spin–orbit coupling or phonons, as the bare bands' conductivity masses, averaged over each edge's carriers at 300 K", "program": "The DFT code and BoltzTraP2 26.3.1"}, "notes": ["A carrier's mass is the harmonic mean over directions.", "The distance to the next band is the least at one k-point, among the states within 0.1 eV of the edge.", "A density-of-states mass is that of one band with both spins which would hold as many carriers.", "The moments are held in their order, which a real crystal may have lost at 300 K. Another order, even of nearly the same energy, can halve or double a heavy mass.", "Values are capped at 50 mₑ. A heavier mass is only rough, and the interpolation's noise can make it far too light.", "These masses can depend strongly on the U, and with the same U two codes differed by a quarter in one of our tests. Real carriers in such a crystal may hop as small polarons, which are left out.", "Coordinates of k are in the reciprocal axes of the conventional cell.", "The remaining notes are on the crystal's structure and ground state.", "In our tests on oxides, the gap in r²SCAN with a U missed measured ones by 0.5 eV on average, and was about as often too wide as too narrow.", "r²SCAN+U can choose the wrong magnetic order, or give one to a crystal that really has none."], "caution": "Some of these results are doubtful; see the notes after them.", "values": {"electron_mass_mₑ": 19, "electron_masses_by_direction_mₑ": {"at 9° from [01−1]": 8.6, "at 9° from the normal to the bc plane": 31, "at 5° from [011]": "over 50"}, "electron_density_of_states_mass_mₑ": 14, "effective_density_of_conduction_states_at_300_K_per_cm3": 1.3e+21, "conduction_bottom_at": "near k = (0.24, 0.07, −0.44)", "distance_to_the_next_conduction_band_of_its_spin_eV": 0.02, "distance_to_the_conduction_bottom_of_the_other_spin_eV": 0.99, "hole_mass_mₑ": 7.0, "hole_masses_by_direction_mₑ": {"at 2° from [1−1−1]": 3.1, "at 17° from [110]": 12, "at 14° from [1−11]": 35}, "hole_density_of_states_mass_mₑ": 4.3, "effective_density_of_valence_states_at_300_K_per_cm3": 2.3e+20, "valence_top_at": "zone-boundary point k = (0.5, 0.5, 0)", "distance_to_the_next_valence_band_of_its_spin_eV": 0.12, "distance_to_the_valence_top_of_the_other_spin_eV": 1.87}, "structure": {"cell": {"a": 4.821, "b": 7.137, "c": 7.925, "alpha": 89.37, "beta": 87.33, "gamma": 73.77}, "sites": [["Pb", "1a", 0, 0, 0], ["V", "1b", 0, 0, 0.5], ["V", "1e", 0.5, 0.5, 0], ["P", "2i", 0.0248, 0.3864, 0.2498], ["P", "2i", 0.3831, 0.2259, 0.7048], ["O", "2i", 0.0835, 0.2063, 0.3565], ["O", "2i", 0.1262, 0.6474, 0.9104], ["O", "2i", 0.1804, 0.0945, 0.7082], ["O", "2i", 0.2, 0.4411, 0.6496], ["O", "2i", 0.2948, 0.4473, 0.2063], ["O", "2i", 0.3781, 0.8285, 0.4288], ["O", "2i", 0.4811, 0.2395, 0.8856]], "relaxed_in": "r²SCAN+U (U = 1 eV on V)", "starting_structure": "a measured one from the Crystallography Open Database"}, "ground_state": {"method": "r²SCAN+U", "program": "dft", "energy_above_hull_meV_per_atom": 0, "magnetic_order": "ferromagnetic", "kind_of_order_is_decided_in_this_method": false}, "notes_on_the_results": {"notes": ["Electrons, whose edge lies at a point near k = (0.24, 0.07, −0.44): 8.56 mₑ at 9° from [01−1], 30.6 at 9° from the normal to the bc plane and 100 at 5° from [011], with a harmonic mean of 18.8. Their density-of-states mass, that of one band with both spins which would hold as many carriers as all their valleys do, is 13.6 mₑ. At the edge's own wavevector, the next band of its spin lies 0.18 eV higher. Among the states within 0.1 eV of the edge, that vertical distance falls to about 0.02 eV. The other spin's edge lies about 0.99 eV higher.", "HSE06 puts the conduction bottom at zone-boundary point k = (0.5, 0, 0.5), so the electrons' masses may differ from these.", "The gap of these bands, 1.54 eV, is well under HSE06's, 3.19, but HSE06 can overstate the gaps of such compounds, so either may be the nearer.", "The remaining notes are on the crystal's structure and ground state.", "The magnetic order is undecided, since the lowest states are too close to rank with confidence.", "The gap depends on the order: in r²SCAN+U and on the same k-points, another state, with opposed spins and no net moment, has a gap that is 0.12 eV wider."], "on_the_method": {"known_error": "We have no test on magnets or on bands as narrow as its electrons' and holes', whose masses depend strongly on the functional and the U, and whose real carriers often hop as small polarons."}}, "run_times": {"this_property": ["r²SCAN+U single point with band energies, 6 runs (21 atoms, 192 k-points, spin-polarised): from 30 s (bands at 1 k-point) to 80 s (bands at 320 k-points) on 16 vCPUs (AMD EPYC), summing to 5.6 min.", "BoltzTraP2, band interpolation and Boltzmann transport (21 atoms, 6 bands, 502 irreducible k-points): 7 s on 4 vCPUs (AMD EPYC).", "Together these used 90 vCPU-minutes."]}}